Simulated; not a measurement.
{"material": "amorphous SiO₂/largely crystalline HfO₂ with an oxide layer of 75% Mg and 25% Sr", "family": "dipole layers between amorphous silica and largely crystalline hafnia", "design": {"dopant": "Sr", "codopant": "Mg", "share": 75}, "added_cations_1e14_per_cm2": {"Mg": 5.44, "Sr": 1.81}, "method": "Learned potentials made this structure. NEP89 quenched the two films, and PET-MAD relaxed them, and then, with every mass set to 25 u, melted the middle of the stack at 5000 K, held it at 3200 K for 4.5 ps, cooled it to 1400 K in 9 ps and then to 100 K, and relaxed it. r²SCAN at 500 eV (PAW, Γ point, dipole correction) then relaxed it for up to 12 steps, towards 0.12 eV/Å. Atoms tagged 0 stayed where the potentials put them, and those tagged 2 moved as one body. The undoped stacks' and crystalline oxides' values were calculated beforehand in the DFT code, with the same PAW files. A threshold shift is the vacuum step of a blank, which is the same stack with a layer of HfO₂, less this stack's.", "check_against_measurements": "This method missed its check: for six elements, differences between mean shifts were 0.32 V off, where 0.25 was allowed and predicting no change gives 0.44. That supports a large change's direction, and not its size. The other quantities are unchecked. Measured with Sr alone, in other stacks: the most negative of five caps of unknown dose (Kirsch et al., Applied Physics Letters, 2008), whose shifts were 0.25 to 0.6 V in size (Sivasubramani et al., VLSI Symposium 2007).", "limits": "There is no silicon channel, gate metal or fixed charge, and the layer was put at the interface by hand. The potentials have no explicit long-range electrostatics. PET-MAD's energies favour large dipoles more than r²SCAN's do, so it probably exaggerates differences between layers. The slab's free faces can set its gap. The melt's height is fixed by an assumed volume for each oxide, which the added thickness mostly repeats.", "note": "This is one small glass. Its step scatters from glass to glass by 0.6 to 1.2 V, depending on the layer, so only the mean of many is a prediction. A state's shares are as the DFT code divides it among the atoms, and another division would give other shares.", "zero_of_the_shifts": "The blank only adds HfO₂ to HfO₂, which should shift nothing, yet its vacuum step lies 0.26 ± 0.05 V from that of the stack with no layer, for an unknown cause. So the zero of these shifts is unsure by about that much, and those from the blank were mostly more negative than the measured ones.", "threshold_shift_of_all_cells_V": {"mean": -0.595, "standard_error": 0.08, "cells": 128, "mean_from_the_stack_with_no_layer": -0.33}, "r2SCAN": {"vacuum_step_hafnia_less_silica_eV": -0.672, "slab_gap_eV": 4.386, "highest_filled_state_shares": {"O": 0.94, "Si": 0.02, "Hf": 0.03, "Mg": 0.02, "Sr": 0.0}, "lowest_empty_state_shares": {"O": 0.39, "Si": 0.0, "Hf": 0.61, "Mg": 0.0, "Sr": 0.0}, "threshold_shift_V": -1.223, "largest_force_left_eV_per_angstrom": 0.116, "dopants": {"Mg": {"effective_coordination_number": 4.3, "oxygen_bond_angstrom": 2.039, "share_of_its_oxygens_on_Si": 0.71, "share_of_its_oxygens_on_Hf": 0.5}, "Sr": {"effective_coordination_number": 4.8, "oxygen_bond_angstrom": 2.51, "share_of_its_oxygens_on_Si": 0.8, "share_of_its_oxygens_on_Hf": 0.3}}, "Si_O_Si_bridges": 40, "oxygens_on_one_Si": 16, "O_O_bonds": 0}, "structure_from_the_learned_potentials": {"cell_angstrom": [10.5, 10.5, 28.0], "elements": "O O O O Si Si O Si Si Si Si O O Si O O O O Si O O O Si O O O Si Si O Si Si Si Si O O O O Si O O O Si O Si O O O O Si O O O O O O Si Si O Si O O O O O Si O O O O Si O O Hf O O O O O O O O O O O O O O Hf O Hf O Hf O O Hf O O O O O Hf Hf O Hf O O O O O Hf O Hf Hf Hf O Hf O Hf O Hf O O O O O O Hf Hf Hf O Hf O O O Hf Hf Hf O O O O Hf Hf O Mg O O Mg Sr O Sr Mg Mg O O Mg O Mg O O", "tags": "1110011010111111010010010010010001010111011110111000001101001110101001011121111211222112221122121211212122222221122212121212111222121121211211121111111111111111", "positions_angstrom": [[9.484, 0.117, 14.526], [2.567, 4.336, 13.598], [8.561, 5.769, 15.469], [1.158, 9.436, 7.267], [10.282, 9.322, 8.074], [1.387, 5.059, 12.874], [3.466, 10.492, 12.793], [3.871, 9.848, 6.582], [9.279, 6.288, 14.095], [7.702, 5.45, 6.533], [3.92, 0.161, 9.459], [4.783, 7.59, 10.866], [1.159, 6.837, 10.049], [6.698, 5.444, 12.732], [3.647, 8.213, 17.08], [8.059, 6.291, 12.973], [6.388, 6.367, 6.334], [8.49, 10.028, 12.183], [8.786, 3.986, 8.926], [4.925, 8.612, 6.412], [10.248, 4.661, 9.135], [4.45, 1.598, 8.903], [5.206, 7.167, 7.095], [9.894, 7.877, 11.601], [5.641, 7.363, 8.66], [8.546, 9.056, 5.494], [3.047, 7.961, 15.544], [4.771, 2.083, 7.39], [7.656, 3.997, 5.799], [1.087, 5.214, 9.813], [1.164, 9.407, 5.656], [3.706, 4.853, 7.99], [9.131, 0.048, 5.897], [4.734, 5.002, 9.283], [3.899, 6.18, 7.054], [8.088, 3.433, 10.214], [9.299, 10.493, 7.526], [6.786, 2.754, 14.169], [7.454, 8.557, 10.434], [1.92, 9.156, 15.461], [9.624, 7.906, 7.613], [8.96, 9.036, 10.967], [1.657, 6.686, 12.634], [8.079, 10.42, 13.765], [5.249, 10.108, 10.26], [0.422, 7.996, 5.248], [2.664, 0.53, 10.357], [6.31, 5.613, 11.118], [5.414, 6.34, 9.958], [3.931, 3.467, 7.158], [6.352, 2.299, 7.258], [4.395, 0.877, 6.347], [0.125, 0.099, 5.19], [2.744, 9.601, 5.397], [6.963, 3.821, 12.9], [2.168, 0.076, 11.856], [9.46, 7.758, 5.978], [1.947, 8.909, 11.597], [7.792, 2.586, 6.604], [8.871, 6.288, 5.757], [1.22, 4.541, 11.296], [7.081, 1.266, 13.437], [5.606, 5.934, 13.815], [8.246, 1.367, 5.614], [5.959, 8.833, 11.04], [8.867, 2.793, 7.815], [0.932, 0.866, 12.372], [2.251, 5.004, 8.689], [7.91, 5.144, 8.139], [0.98, 7.605, 11.473], [3.472, 9.816, 8.17], [9.958, 9.486, 9.701], [1.814, 2.484, 17.151], [4.218, 8.32, 14.517], [1.548, 9.546, 22.807], [3.278, 0.844, 17.068], [10.39, 5.031, 13.723], [8.648, 4.125, 17.325], [5.811, 6.03, 18.782], [6.791, 6.048, 22.81], [3.331, 9.614, 19.177], [3.312, 4.144, 16.976], [1.863, 7.796, 20.99], [9.606, 9.551, 22.757], [9.602, 6.055, 22.765], [6.022, 0.806, 16.957], [0.54, 2.524, 18.76], [5.643, 0.798, 22.378], [4.393, 4.306, 20.797], [8.235, 6.052, 21.288], [6.392, 7.674, 16.819], [4.848, 7.783, 18.678], [4.393, 0.798, 20.792], [7.118, 4.3, 20.994], [7.352, 5.875, 17.264], [7.118, 0.8, 20.994], [3.298, 6.042, 19.016], [4.349, 6.058, 22.755], [8.492, 6.173, 18.961], [9.046, 8.408, 16.972], [5.647, 4.3, 22.382], [4.649, 0.844, 18.62], [7.117, 7.8, 20.996], [4.642, 4.228, 18.582], [1.866, 0.798, 20.99], [9.645, 0.8, 20.804], [9.605, 2.55, 22.759], [6.792, 9.55, 22.81], [1.863, 4.302, 20.984], [2.981, 9.548, 21.274], [4.35, 9.551, 22.747], [9.864, 0.747, 18.711], [2.002, 9.618, 17.64], [0.4, 0.798, 22.385], [9.644, 4.302, 20.805], [5.642, 7.799, 22.382], [8.525, 0.81, 17.207], [0.401, 4.299, 22.386], [7.187, 9.534, 14.85], [0.398, 7.797, 22.388], [0.555, 9.55, 19.11], [1.547, 6.045, 22.808], [8.468, 9.54, 19.145], [1.548, 2.552, 22.801], [5.815, 2.536, 18.846], [3.286, 2.549, 19.094], [7.31, 2.496, 17.41], [2.983, 6.05, 21.277], [8.233, 9.55, 21.286], [4.35, 2.551, 22.746], [9.97, 4.275, 18.778], [6.792, 2.55, 22.806], [5.234, 2.856, 14.579], [0.842, 2.573, 15.418], [8.235, 2.55, 21.284], [9.961, 7.833, 18.711], [2.982, 2.551, 21.272], [5.854, 9.511, 18.721], [8.5, 2.479, 19.183], [9.645, 7.797, 20.804], [1.062, 7.761, 17.371], [1.964, 5.917, 17.489], [7.363, 9.576, 17.262], [4.392, 7.798, 20.794], [9.778, 3.941, 15.575], [0.739, 0.592, 17.148], [6.101, 4.29, 17.029], [6.146, 7.859, 14.423], [6.27, 2.44, 10.913], [7.908, 2.876, 15.302], [4.637, 0.454, 14.852], [10.301, 8.979, 15.486], [0.433, 1.28, 14.12], [0.528, 6.006, 19.035], [0.71, 4.431, 17.069], [3.804, 8.506, 12.63], [9.994, 7.66, 14.22], [4.031, 4.583, 14.824], [2.693, 6.39, 15.572], [5.866, 8.937, 12.615]]}, "structure_after_r2SCAN": {"cell_angstrom": [10.5, 10.5, 28.0], "elements": "O O O O Si Si O Si Si Si Si O O Si O O O O Si O O O Si O O O Si Si O Si Si Si Si O O O O Si O O O Si O Si O O O O Si O O O O O O Si Si O Si O O O O O Si O O O O Si O O Hf O O O O O O O O O O O O O O Hf O Hf O Hf O O Hf O O O O O Hf Hf O Hf O O O O O Hf O Hf Hf Hf O Hf O Hf O Hf O O O O O O Hf Hf Hf O Hf O O O Hf Hf Hf O O O O Hf Hf O Mg O O Mg Sr O Sr Mg Mg O O Mg O Mg O O", "tags": "1110011010111111010010010010010001010111011110111000001101001110101001011121111211222112221122121211212122222221122212121212111222121121211211121111111111111111", "positions_angstrom": [[9.562, -0.018, 14.455], [2.687, 4.294, 13.474], [8.581, 5.756, 15.309], [1.158, 9.436, 7.267], [10.282, 9.322, 8.074], [1.471, 5.014, 12.806], [3.546, 10.449, 12.697], [3.871, 9.848, 6.582], [9.353, 6.211, 13.953], [7.702, 5.45, 6.533], [3.93, 0.168, 9.445], [4.795, 7.564, 10.846], [1.134, 6.83, 10.018], [6.807, 5.357, 12.58], [3.663, 8.185, 16.919], [8.223, 6.115, 12.771], [6.388, 6.367, 6.334], [8.502, 10.11, 12.068], [8.786, 3.986, 8.926], [4.925, 8.612, 6.412], [10.245, 4.672, 9.086], [4.45, 1.598, 8.903], [5.206, 7.167, 7.095], [9.917, 7.9, 11.569], [5.641, 7.363, 8.66], [8.546, 9.056, 5.494], [3.083, 7.97, 15.37], [4.771, 2.083, 7.39], [7.656, 3.997, 5.799], [1.076, 5.208, 9.781], [1.164, 9.407, 5.656], [3.706, 4.853, 7.99], [9.131, 0.048, 5.897], [4.728, 5.01, 9.264], [3.899, 6.18, 7.054], [8.155, 3.416, 10.234], [9.299, 10.493, 7.526], [6.849, 2.751, 14.07], [7.501, 8.575, 10.349], [2.0, 9.202, 15.26], [9.624, 7.906, 7.613], [8.995, 9.035, 10.916], [1.71, 6.645, 12.568], [8.147, 10.371, 13.715], [5.282, 10.076, 10.196], [0.422, 7.996, 5.248], [2.655, 0.501, 10.321], [6.425, 5.67, 11.011], [5.428, 6.314, 9.926], [3.931, 3.467, 7.158], [6.352, 2.299, 7.258], [4.395, 0.877, 6.347], [0.125, 0.099, 5.19], [2.744, 9.601, 5.397], [6.99, 3.718, 12.737], [2.206, 0.046, 11.825], [9.46, 7.758, 5.978], [1.97, 8.883, 11.566], [7.792, 2.586, 6.604], [8.871, 6.288, 5.757], [1.225, 4.511, 11.244], [7.155, 1.22, 13.416], [5.753, 5.878, 13.695], [8.246, 1.367, 5.614], [5.996, 8.788, 10.968], [8.867, 2.793, 7.815], [0.981, 0.826, 12.383], [2.251, 5.004, 8.689], [7.91, 5.144, 8.139], [1.001, 7.586, 11.448], [3.472, 9.816, 8.17], [9.992, 9.525, 9.686], [1.929, 2.524, 17.004], [4.295, 8.282, 14.386], [1.664, 9.574, 22.625], [3.371, 0.861, 16.89], [10.494, 4.972, 13.666], [8.75, 4.146, 17.168], [5.93, 6.048, 18.648], [6.906, 6.075, 22.628], [3.423, 9.648, 18.987], [3.422, 4.201, 16.802], [1.978, 7.823, 20.808], [9.721, 9.578, 22.575], [9.718, 6.083, 22.582], [6.113, 0.826, 16.81], [0.642, 2.557, 18.586], [5.759, 0.826, 22.196], [4.508, 4.333, 20.615], [8.35, 6.079, 21.106], [6.397, 7.658, 16.646], [4.935, 7.775, 18.488], [4.508, 0.826, 20.61], [7.234, 4.328, 20.812], [7.454, 5.903, 17.118], [7.233, 0.827, 20.812], [3.408, 6.081, 18.826], [4.464, 6.086, 22.573], [8.607, 6.173, 18.812], [9.032, 8.299, 16.828], [5.762, 4.327, 22.2], [4.744, 0.864, 18.445], [7.232, 7.827, 20.814], [4.753, 4.262, 18.414], [1.982, 0.826, 20.808], [9.761, 0.827, 20.622], [9.72, 2.577, 22.577], [6.907, 9.577, 22.628], [1.979, 4.33, 20.802], [3.096, 9.575, 21.092], [4.465, 9.578, 22.565], [9.961, 0.783, 18.532], [2.084, 9.65, 17.468], [0.516, 0.825, 22.203], [9.76, 4.33, 20.623], [5.758, 7.826, 22.2], [8.614, 0.814, 17.038], [0.516, 4.326, 22.204], [7.236, 9.491, 14.769], [0.514, 7.824, 22.206], [0.649, 9.569, 18.918], [1.663, 6.072, 22.626], [8.575, 9.565, 18.961], [1.663, 2.579, 22.619], [5.91, 2.564, 18.682], [3.387, 2.578, 18.9], [7.404, 2.516, 17.259], [3.099, 6.077, 21.095], [8.348, 9.577, 21.104], [4.466, 2.578, 22.564], [10.08, 4.319, 18.606], [6.907, 2.577, 22.624], [5.318, 2.828, 14.528], [0.94, 2.592, 15.284], [8.351, 2.577, 21.102], [10.043, 7.85, 18.545], [3.098, 2.578, 21.09], [5.938, 9.512, 18.546], [8.608, 2.496, 19.001], [9.761, 7.824, 20.622], [1.07, 7.808, 17.123], [2.054, 5.964, 17.304], [7.438, 9.59, 17.116], [4.508, 7.826, 20.612], [9.881, 3.915, 15.425], [0.827, 0.626, 16.967], [6.204, 4.324, 16.871], [6.197, 7.787, 14.393], [6.836, 1.792, 10.947], [8.004, 2.891, 15.163], [4.732, 0.423, 14.726], [10.391, 8.813, 15.416], [0.573, 1.104, 14.192], [0.651, 6.059, 18.856], [0.82, 4.467, 16.911], [3.856, 8.47, 12.519], [10.062, 7.587, 14.08], [4.153, 4.543, 14.699], [2.675, 6.418, 15.371], [5.96, 8.934, 12.536]]}, "run_times": ["melt and quench of 2 cells with the learned potential PET-MAD, 64 runs (160 atoms): 2,382 to 5,599 s each on 4 vCPUs (AMD EPYC, Intel Xeon).", "r²SCAN relaxation, 128 runs (160 atoms): 110 to 929 s each on 16 vCPUs (AMD EPYC, Intel Xeon).", "HSE06 single point, 4 runs (160 atoms): 426 to 671 s each on 16 vCPUs (AMD EPYC)."]}